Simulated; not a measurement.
{"formula": "Mg2Pt3Zn4", "space_group": "C2/m", "property": "electric field gradients and quadrupole couplings", "method": {"name": "r²SCAN", "program": "dft", "known_error": "These runs use's own PAW data, which differ from the ground state's."}, "notes": ["The gradients are for atoms at rest. Vzz is the tensor's principal value of largest size. A coupling is the size of eQVzz/h, for the isotope's tabulated quadrupole moment Q (Stone, IAEA, INDC(NDS)-0833, 2021). A site's number counts its element's sites in the structure's order.", "Spin–orbit coupling is left out, which can move the gradients at and beside Pt. In our tests it moved some heavy elements' by next to nothing, and Bi's in Bi₂Se₃ by over half."], "caution": "Some of these results are doubtful; see the notes after them.", "structure": {"cell": {"a": 8.802, "b": 3.915, "c": 8.216, "beta": 109.98}, "sites": [["Mg", "4i", 0.3368, 0, 0.7714], ["Pt", "2a", 0, 0, 0], ["Pt", "4i", 0.3308, 0, 0.4258], ["Zn", "4i", 0.0063, 0, 0.3445], ["Zn", "4i", 0.3307, 0, 0.1056]], "relaxed_in": "r²SCAN", "starting_structure": "a calculated one from the Alexandria database"}, "values": {"sites": {"Mg": {"Vzz_1e21_V_per_m2": 2.15, "asymmetry": 0.02, "isotope": "25Mg", "quadrupole_coupling_size_MHz": 10.3, "highest_NQR_line_MHz": 3.1}, "Pt1": {"Vzz_1e21_V_per_m2": -15.2, "asymmetry": 0.37, "Vzz_axis": "at 34° to its shortest bond (to Zn)"}, "Pt2": {"Vzz_1e21_V_per_m2": -13.1, "asymmetry": 0.32, "Vzz_axis": "at 57° to its shortest bond (to Zn)"}, "Zn1": {"Vzz_1e21_V_per_m2": -2.12, "asymmetry": 0.77, "isotope": "67Zn", "quadrupole_coupling_size_MHz": 6.24, "highest_NQR_line_MHz": 1.72}, "Zn2": {"Vzz_1e21_V_per_m2": -3.15, "asymmetry": 0.15, "isotope": "67Zn", "quadrupole_coupling_size_MHz": 9.31, "highest_NQR_line_MHz": 2.78}}}, "ground_state": {"method": "r²SCAN", "program": "dft", "energy_above_hull_meV_per_atom": 52, "magnetic_order": "none"}, "notes_on_the_results": {"notes": ["By Löwdin's projections in the DFT code, Pt1's d orbitals hold 9.41 electrons, and dxy + dx²−y² − (dxz + dyz)/2 − dz² is +0.06, with z along the axis of Vzz; Pt2's d orbitals hold 9.38 electrons, and dxy + dx²−y² − (dxz + dyz)/2 − dz² is +0.04, with z along the axis of Vzz. These counts move charge from anions to cations, so they compare only between sites with like neighbours, and to about 0.03 electron. A positive imbalance makes Vzz more positive, but uneven p orbitals, which aren't counted, often outweigh it.", "The gradient at Pt1 and Pt2 is what is left of large parts that cancel.", "At Mg, Zn1 and Zn2, a coarser mesh of k-points may change the gradient by up to a quarter, or by 0.04 × 10²¹ V/m² where it is small.", "We haven't compared a gradient at Pt1 and Pt2 with measurement, so the known error doesn't cover it."]}, "run_times": {"this_property": ["r²SCAN single point with electric field gradients (9 atoms, 3,267 k-points): 24 s on 16 vCPUs (Intel Xeon).", "r²SCAN single point with electric field gradients on a coarser k-mesh as a check (9 atoms, 1,512 k-points): 1.9 min on 4 vCPUs (Intel Xeon).", "r²SCAN single point (9 atoms, 675 k-points): 11 s on 16 vCPUs (AMD EPYC).", "Together these used 17 vCPU-minutes."]}}